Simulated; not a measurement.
{"formula": "NaSb", "space_group": "P2_1/c", "property": "the band gap in LAK, TASK, mTASK or HLE17, semilocal stand-ins for a hybrid", "method": {"name": "a meta-GGA made for gaps, starting from the crystal as relaxed in r²SCAN+rVV10", "program": "VASP 6.6.1", "settings": {"functional": "LAK"}, "run_in": "LAK", "in_general": "Each meta-GGA is self-consistent on the ground state's structure and magnetic order, without spin–orbit coupling. Against measured gaps, our mean signed errors for s–p semiconductors and for insulators over 4.5 eV were: TASK +0.1 and −0.5 eV, mTASK +0.4 and +0.5, LAK −0.2 and −2.4, HLE17 −0.3 and −1.7, and r²SCAN −0.6 and −2.5. All were low for oxides with empty d shells, and TASK averaged −0.7 in oxides and fluorides. VASP gives the levels, and our own scripts find the band edges. Any check in GPAW calls Libxc through a wrapper of our own for LAK and HLE17, and makes some of its PAW files afresh."}, "structure": {"cell": {"a": 6.731, "b": 6.299, "c": 12.37, "beta": 117.12}, "sites": [["Na", "4e", 0.23, 0.0999, 0.3263], ["Na", "4e", 0.233, 0.6625, 0.5404], ["Sb", "4e", 0.2911, 0.1617, 0.6036], ["Sb", "4e", 0.3049, 0.598, 0.2966]], "relaxed_in": "r²SCAN+rVV10", "starting_structure": "a measured one from the Crystallography Open Database"}, "values": {"band_gap_in_LAK_in_eV": 0.83, "excess_of_the_least_direct_gap_over_the_band_gap_in_LAK_in_eV": 0.15}, "notes_on_the_results": {"notes": ["Band gap in LAK, by VASP, on the structure that r²SCAN+rVV10 gave: 0.83 eV, indirect, from a point near k = (0.46, 0.38, 0.02) to a point near k = (0.25, 0, −0.02). The least direct gap is 0.98 eV, at a point near k = (0.25, 0, 0.04). Here k is in the reciprocal axes of the conventional cell.", "Band gap in r²SCAN+rVV10 itself, by our DFT code in the ground state: 0.69 eV, indirect, from a point near k = (0.45, 0.39, 0.03) to a point near k = (0.26, 0, −0.06)."]}, "run_times": {"this_calculation": ["VASP, LAK ground state and band-edge search (16 atoms, 48 k-points): 6.7 min on 16 vCPUs (AMD EPYC)."]}}